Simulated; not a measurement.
{"formula": "MgCoTeO6", "space_group": "P312", "property": "band gap", "method": {"name": "HSE06, without phonons or spin–orbit coupling, but for the values that name the coupling", "program": "dft", "known_error": "In our tests on 44 magnetic insulators of 3d metals, HSE06 missed the measured gap, mostly an edge of absorption, by 0.7 eV on average, and was usually too wide."}, "notes": ["Whether the gap is direct is judged in the zone of the magnetic cell, which is twice as large as the crystal's primitive cell and folds its bands.", "Excitations within a partly filled d shell can absorb light far below this gap.", "That is with the moments along c, and is only an estimate, since a magnet's band edges may be other states in the two methods.", "The remaining notes are on the crystal's structure and ground state.", "r²SCAN+U can choose the wrong magnetic order, or give one to a crystal that really has none."], "structure": {"cell": {"a": 4.928, "c": 4.519}, "sites": [["Mg", "1a", 0, 0, 0], ["Co", "1d", "1/3", "2/3", 0.5], ["Te", "1f", "2/3", "1/3", 0.5], ["O", "6l", 0.0077, 0.3581, 0.7282]], "relaxed_in": "r²SCAN+U (U = 2.3 eV on Co)", "starting_structure": "a guess, made by putting other elements into a structure that a learned potential had relaxed, and scaling its cell"}, "values": {"band_gap_eV": 2.59, "gap_type": "direct", "least_direct_gap_eV": 2.59, "band_gap_with_spin_orbit_eV": 2.58, "sizes_of_the_largest_moments_within_atomic_spheres_μB": {"Co": 0.97}}, "ground_state": {"method": "r²SCAN+U", "program": "dft", "energy_above_hull_meV_per_atom": 48, "band_gap_eV": 1.33, "band_gap_with_spin_orbit_eV": 1.33, "magnetic_order": "antiferromagnetic"}, "notes_on_the_results": {"notes": ["The gap with spin–orbit coupling is HSE06's, less the 0.01 eV that the coupling takes from the gap in r²SCAN+U on this structure."]}, "run_times": {"this_property": ["HSE06 single point with band energies (18 atoms, 36 k-points, bands at 4 k-points, spin-polarised): 60 s on 16 vCPUs (AMD EPYC)."]}}